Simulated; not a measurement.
{"material": "P6₃/mmc Zr(0001) on P4/mbm Ta₃B₂(110)", "family": "joints between two conductors", "design": {"substrate": "Ta3B2", "film": "Zr", "fit": 1}, "method": "One abrupt interface between two stoichiometric slabs in vacuum, at 0 K, with the film strained to the substrate. Indices are on the axes of each space group's standard setting. Each crystal was relaxed beforehand in r²SCAN+rVV10 in VASP. The learned potential PET-MAD ranked its faces and endings, and with D3 chose the arrangement, and but for magnetic metals and some other magnets set the film's thinning and inner displacements and each slab's far face, which DFT holds as they are. r²SCAN+rVV10 in our DFT code (PAW, 480 eV, dipole correction) relaxed up to 6 Å on each side of the interface, and the same atoms of each slab alone, for up to three pairs of endings. The values are those of the pair with the highest work of separation less the cost of its two cuts, which is the potential's less what the bare slabs gain in DFT.", "check_against_measurements": {"summary": "The works were compared with published values for 30 pairs. The 6 pairs of solid elements, whose values rest on estimated surface energies, were 0.27 J/m² off (root mean square), but the 24 of a metal on a carbide, nitride or boride, mostly measured as liquid drops and then raised by 28% (the median by which the solid metals' calculated surface energies exceed their liquids' measured surface tensions), were 1.3 J/m² too high on average, and their differences hardly beat predicting none (1.15 against 1.26 J/m²). The work functions of 41 faces, nearly all of elements, were 0.31 eV off, and 0.11 eV too low on average. Works between other compounds, and the distance, are unchecked. About a fifth of the library was added after this comparison: most of its magnets, ordered alloys and semimetals, every crystal of over 24 atoms, and those with Pr, Nd or a noble gas.", "properties": {"work of separation": {"bar": "missed, with an error in a change of 1.18 J/m², against a bar of 0.45 and 1.44 for predicting no change", "least_change_taken_as_resolved": "1.45 J/m²"}, "contact potential": {"bar": "missed, with an error in a change of 0.41 eV, against a bar of 0.30 and 0.82 for predicting no change", "least_change_taken_as_resolved": "0.45 eV"}}}, "warnings": ["Nothing tests how far the two crystals would react in time, or whether this interface could be grown. Other faces, endings or oxygen contents can give very different values."], "caution": "Some of these results are doubtful; see the notes after them.", "substrate": {"formula": "Ta3B2", "space_group": "P4/mbm", "lattice_lengths_A": [6.169, 6.169, 3.28], "face": "(110)", "cells_in_the_ending": 1, "outer_planes_before_relaxing": "B, Ta₂B₂ at 0.9 Å, B at 1.9 Å, Ta at 2.5 Å", "on_the_relaxed_bare_face": "each element's outermost atom lies at a depth of 0.0 Å for B and 0.7 Å for Ta", "bare_work_function_eV": 4.98}, "film": {"formula": "Zr", "space_group": "P6_3/mmc", "lattice_lengths_A": [3.236, 3.236, 5.14], "face": "(0001)", "cells_in_the_ending": 1, "outer_planes_before_relaxing": "Zr, Zr at 2.6 Å", "note": "The lattice lengths are the unstrained crystal's, and the bare levels the strained film's.", "bare_work_function_eV": 4.32}, "fit": "6 cells of Zr(0001) on 2 of Ta₃B₂(110), with [11-20] along [001], in 57.2 Å² and 90 atoms; the film is strained by +3.8% and +1.4% in the plane and −1.7% along its normal", "values": {"work_of_separation_J_per_m2": 5.08, "shortest_distance_across_A": 2.35, "contact_potential_eV": -0.66}, "standard_errors": {}, "definitions": {"work_of_separation_J_per_m2": "The energy to part the interface into two relaxed slabs, with the film still strained.", "shortest_distance_across_A": "The shortest distance between an atom of the substrate and one of the film.", "contact_potential_eV": "The film's work function less the substrate's, on the bare faces that join."}, "search": ["the learned potential PET-MAD, with D3's dispersion, relaxed 32 placings of 3 pairs of endings, and has a work of separation of 5.53 J/m² for this one", "Ta₃B₂ ends, before relaxing and in one cell of its face, in B, Ta₂B₂ at 0.9 Å, B at 1.9 Å, Ta at 2.5 Å", "Zr ends, before relaxing and in one cell of its face, in Zr, Zr at 2.6 Å"], "other_endings": ["in the same DFT with Ta₃B₂ ending in Ta, Ta at 0.6 Å, B at 1.2 Å, Ta₂B₂ at 2.2 Å (the cut goes through a plane of Ta₂, and leaves it partly filled, with Ta), which ranks 0.65 J/m² behind: contact potential +0.46 eV and work of separation 4.60 J/m², with a bare work function of 3.86 eV for Ta₃B₂ and Zr–B nearest across (its joined cell's furthest atom, of Zr, moved 1.14 Å; less sure, for a slab that may have changed form)", "in the same DFT with Ta₃B₂ ending in Ta, Ta₂ at 0.6 Å, Ta at 1.3 Å, B at 1.9 Å, which ranks 0.93 J/m² behind: contact potential −0.60 eV and work of separation 4.17 J/m², with a bare work function of 4.93 eV for Ta₃B₂ and Zr–Ta nearest across (its joined cell's furthest atom, of Zr, moved 0.39 Å)"], "bonding": "shortest distance across 2.35 Å (Zr–B, the film's atom first); contacts within 1.17 times their covalent radii and 0.7 Å of both atoms' shortest: Zr–B 26.2 per nm² at 2.35–2.99 Å, Zr–Ta 12.2 per nm² at 2.75–3.19 Å", "structure": {"cell_A": [[3.28, 0.0, 0.0], [0.0, 17.449, 0.0], [0.0, 0.0, 38.4]], "symbols": "Ta Ta Ta Ta B Ta Ta B B B Ta Ta Ta Ta B Ta Ta B B B Ta Ta Ta Ta B Ta Ta B B B Ta Ta Ta Ta B Ta Ta B B B Ta Ta Ta Ta B Ta Ta B B B Ta Ta Ta Ta B Ta Ta B B B Zr Zr Zr Zr Zr Zr Zr Zr Zr Zr Zr Zr Zr Zr Zr Zr Zr Zr Zr Zr Zr Zr Zr Zr Zr Zr Zr Zr Zr Zr", "substrate_atoms": 60, "positions_from_the_learned_potential_A": [[1.64, 2.19, 7.37], [3.28, 4.37, 7.74], [3.28, 17.45, 7.74], [1.64, 6.54, 8.57], [3.28, 2.18, 9.07], [1.64, 3.73, 10.01], [1.64, 0.63, 10.01], [3.28, 5.58, 9.99], [3.28, 7.5, 10.0], [3.28, 2.18, 10.96], [1.64, 6.54, 11.58], [0.0, 17.45, 12.19], [3.28, 4.36, 12.19], [1.64, 2.18, 12.82], [0.0, 6.54, 13.42], [1.64, 8.09, 14.38], [1.64, 5.0, 14.37], [0.0, 1.23, 14.35], [0.0, 3.13, 14.35], [3.27, 6.54, 15.33], [1.65, 2.17, 15.87], [3.28, 4.36, 16.55], [0.01, 17.44, 16.54], [1.62, 6.53, 17.24], [0.01, 2.16, 17.64], [1.63, 3.68, 18.67], [1.68, 0.61, 18.69], [3.26, 5.58, 18.71], [3.25, 7.42, 18.81], [0.02, 2.12, 19.36], [1.64, 10.91, 7.37], [3.28, 13.09, 7.74], [3.28, 8.72, 7.74], [1.64, 15.27, 8.57], [3.28, 10.91, 9.07], [1.64, 12.46, 10.01], [1.64, 9.35, 10.01], [3.28, 14.31, 9.99], [3.28, 16.23, 10.0], [3.28, 10.91, 10.96], [1.64, 15.27, 11.58], [0.0, 8.72, 12.19], [3.28, 13.09, 12.19], [1.64, 10.91, 12.82], [0.0, 15.27, 13.42], [1.65, 16.81, 14.36], [1.64, 13.72, 14.36], [3.28, 9.95, 14.37], [3.28, 11.85, 14.36], [0.01, 15.27, 15.3], [1.63, 10.9, 15.92], [0.0, 13.1, 16.53], [3.27, 8.72, 16.59], [1.66, 15.29, 17.17], [3.27, 10.93, 17.74], [1.64, 12.48, 18.65], [1.61, 9.37, 18.75], [0.02, 14.38, 18.61], [0.04, 16.17, 18.76], [3.25, 10.92, 19.52], [2.72, 3.31, 31.03], [1.08, 2.31, 28.64], [2.73, 3.32, 26.06], [1.29, 2.24, 23.56], [3.13, 3.59, 21.2], [1.08, 0.4, 31.03], [2.72, 16.85, 28.64], [1.09, 0.41, 26.06], [2.2, 16.57, 23.54], [0.16, 0.36, 21.17], [2.72, 14.95, 31.03], [1.08, 13.94, 28.64], [2.73, 14.95, 26.06], [0.39, 13.89, 23.29], [1.71, 15.12, 20.42], [1.08, 12.04, 31.03], [2.72, 11.04, 28.64], [1.09, 12.04, 26.06], [2.76, 10.9, 23.73], [1.51, 11.72, 21.29], [2.72, 9.13, 31.03], [1.08, 8.13, 28.64], [2.73, 9.14, 26.06], [1.26, 8.02, 23.6], [3.19, 8.95, 21.18], [1.08, 6.22, 31.03], [2.72, 5.22, 28.64], [1.09, 6.23, 26.06], [2.82, 5.31, 23.5], [1.6, 6.37, 20.47]], "relaxed_positions_A": [[1.64, 2.19, 7.37], [3.28, 4.37, 7.74], [3.28, 17.45, 7.74], [1.64, 6.54, 8.57], [3.28, 2.18, 9.07], [1.64, 3.73, 10.01], [1.64, 0.63, 10.01], [3.28, 5.58, 9.99], [3.28, 7.5, 10.0], [3.28, 2.18, 10.96], [1.64, 6.54, 11.58], [0.0, 17.45, 12.19], [3.28, 4.36, 12.19], [1.64, 2.18, 12.82], [0.0, 6.54, 13.42], [1.63, 8.08, 14.38], [1.63, 5.01, 14.38], [0.0, 1.23, 14.35], [-0.0, 3.13, 14.36], [3.27, 6.54, 15.34], [1.64, 2.18, 15.88], [3.27, 4.36, 16.56], [0.01, 17.45, 16.54], [1.62, 6.53, 17.24], [0.0, 2.16, 17.69], [1.62, 3.69, 18.71], [1.66, 0.61, 18.71], [3.25, 5.59, 18.75], [3.25, 7.44, 18.84], [0.01, 2.13, 19.42], [1.64, 10.91, 7.37], [3.28, 13.09, 7.74], [3.28, 8.72, 7.74], [1.64, 15.27, 8.57], [3.28, 10.91, 9.07], [1.64, 12.46, 10.01], [1.64, 9.35, 10.01], [3.28, 14.31, 9.99], [3.28, 16.23, 10.0], [3.28, 10.91, 10.96], [1.64, 15.27, 11.58], [0.0, 8.72, 12.19], [3.28, 13.09, 12.19], [1.64, 10.91, 12.82], [0.0, 15.27, 13.42], [1.64, 16.81, 14.36], [1.64, 13.73, 14.37], [3.28, 9.95, 14.38], [3.28, 11.84, 14.37], [0.01, 15.27, 15.31], [1.63, 10.9, 15.93], [-0.0, 13.1, 16.54], [3.27, 8.71, 16.59], [1.66, 15.29, 17.17], [3.27, 10.91, 17.77], [1.64, 12.5, 18.68], [1.61, 9.37, 18.77], [0.02, 14.39, 18.65], [0.03, 16.18, 18.75], [3.25, 10.91, 19.55], [2.81, 3.25, 31.07], [1.18, 2.25, 28.68], [2.83, 3.26, 26.1], [1.31, 2.23, 23.65], [3.13, 3.59, 21.26], [1.17, 0.34, 31.07], [2.82, 16.79, 28.68], [1.19, 0.35, 26.1], [2.23, 16.51, 23.55], [0.14, 0.42, 21.22], [2.81, 14.88, 31.07], [1.18, 13.88, 28.68], [2.83, 14.89, 26.1], [0.54, 13.87, 23.37], [1.69, 15.16, 20.42], [1.17, 11.97, 31.07], [2.82, 10.97, 28.68], [1.19, 11.98, 26.1], [2.86, 10.9, 23.78], [1.55, 11.68, 21.3], [2.81, 9.07, 31.07], [1.18, 8.06, 28.68], [2.83, 9.07, 26.1], [1.34, 7.97, 23.64], [3.2, 8.98, 21.22], [1.17, 6.16, 31.07], [2.82, 5.16, 28.68], [1.19, 6.16, 26.1], [2.94, 5.28, 23.55], [1.6, 6.38, 20.5]], "largest_force_eV_per_A": 0.02}, "notes_on_the_results": {"warnings": ["The joined cell has rearranged, moving an atom of Zr in Zr by 1.3 Å, and another search could end elsewhere."]}, "run_times": ["structure search with the learned potential PET-MAD and D3 (90 atoms): 146 s on 16 vCPUs (Intel Xeon).", "r²SCAN+rVV10 relaxation of a slab in our DFT code, 6 runs (60 to 90 atoms): 82 to 849 s each on 16 vCPUs (AMD EPYC, Intel Xeon).", "r²SCAN+rVV10 single point of a slab in our DFT code, 6 runs (60 to 90 atoms): 31 to 375 s each on 16 vCPUs (AMD EPYC, Intel Xeon).", "r²SCAN+rVV10 relaxation of a slab in our DFT code (30 atoms): 328 s on 16 vCPUs (Intel Xeon).", "r²SCAN+rVV10 single point of a slab in our DFT code (30 atoms): 169 s on 16 vCPUs (Intel Xeon)."]}